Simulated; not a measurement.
{"material": "amorphous Si₇₄Ba₂₆ oxynitride with 53% N", "family": "silicate glasses and oxynitrides", "design": {"base": "Si", "second": "Ba", "second_percent": 26, "third": null, "third_percent": 0, "fourth": null, "fourth_percent": 0, "nitrogen": 53}, "nominal_atomic_percent": {"Ba": 10.95, "N": 30.69, "O": 27.21, "Si": 31.15}, "method": "One cell of this glass, which learned potentials quenched from the melt and DFT then relaxed. One cell's values scatter about the glass's. Springs kept the hot anions from pairing. So fast a quench leaves more disorder than a real glass has, and the composition may really crystallise or unmix. VASP then calculated the cells in r²SCAN+rVV10 at one k-point, without spin. A cell counts as relaxed if no force is over 0.15 eV/Å. A learned potential proposes how the ions follow a strain or a field, and directions in which it slides are pinned. That can leave one cell's modulus a fifth too high. The moduli are Voigt's averages, an upper bound. Neighbours are counted within 1.32 times the cation's usual distance to its three nearest anions, and their means are over the cations. The mean bond length averages each kind of bond's median. The formation energy is from the elements' crystals and molecules, whose runs had their own cutoff and k-meshes, with no correction. The electrons' responses are plain r²SCAN's. The spectrum is of independent electrons on a finer mesh, with the empty bands raised by HSE06's shift. Tauc's line is fitted where α is 30,000 to 200,000 per cm, and no gap is given where it ends well below the cells' lowest transitions. The index is at 633 nm, from ε∞ in a finite field, with that spectrum's dispersion.", "check_against_measurements": {"summary": "Against measurements on dense films and bulk glasses of oxides and oxynitrides, this method's mean error, and its root-mean-square error in a change, were: density 1% low and 5% (45 cases); Young's modulus 18% low and 21% (29 cases); index 1% high and 3% (34 cases); dielectric constant κ 3% low and 37% (76 cases); Tauc gap 13% low and 23% (31 cases, and 1 with no value). Over amorphous materials of all sorts, they were 1% high and 2% for 50 bond lengths, and 1% high and 13% for 53 coordination numbers. No formation energy or thermal conductivity was compared.", "properties": {"density": {"bar": "met", "least_change_taken_as_resolved": "12%"}, "Young's modulus": {"bar": "missed, with an error in a change of 21% (23% among films), against a bar of 11% and 64% for predicting no change", "least_change_taken_as_resolved": "26%"}, "refractive index": {"bar": "missed, with an error in a change of 4.1% among films, against a bar of 3.5% and 19% for predicting no change", "least_change_taken_as_resolved": "7%"}, "dielectric constant κ": {"bar": "missed, with an error in a change of 37% (45% among films), against a bar of 15% and 90% for predicting no change", "least_change_taken_as_resolved": "45%"}, "Tauc gap": {"bar": "missed, with an error in a change of 23%, against a bar of 9% and 39% for predicting no change", "least_change_taken_as_resolved": "26%"}, "mean bond length": {"bar": "missed, with an error in a change of 2.7% among films, against a bar of 2% and 22% for predicting no change", "least_change_taken_as_resolved": "4%"}, "mean coordination number": {"bar": "missed, with an error in a change of 13% (15% among films), against a bar of 10% and 69% for predicting no change", "least_change_taken_as_resolved": "17%"}}}, "atoms_in_the_cell": {"Ba": 11, "N": 30, "O": 28, "Si": 31}, "density_g_per_cm3": 3.659, "youngs_modulus_gpa": 97.048, "mean_coordination": 4.952, "mean_bond_length_angstrom": 2.18, "formation_energy_ev_per_atom": -2.072, "static_dielectric_constant": 9.925, "refractive_index": 1.81, "tauc_gap_ev": 5.019, "bulk_modulus_gpa": 69.485, "shear_modulus_gpa": 38.292, "electronic_dielectric_constant": 3.197, "hse06_gap_between_levels_at_gamma_ev": 4.236, "failures": [], "structure_from_the_learned_potential": {"cubic_cell_side_angstrom": 11.405, "positions_angstrom": {"Ba": [[8.471, 4.723, 1.404], [5.536, 5.685, 8.029], [4.947, 10.208, 4.528], [8.623, 0.985, 2.781], [7.443, 8.149, 10.667], [4.065, 2.017, 1.861], [11.291, 3.733, 4.789], [0.432, 10.763, 8.204], [4.964, 0.191, 8.839], [7.598, 1.443, 6.614], [5.779, 6.19, 3.981]], "N": [[9.482, 9.216, 3.523], [8.813, 8.271, 5.6], [6.915, 4.325, 10.156], [3.501, 8.25, 11.3], [9.756, 3.763, 9.981], [8.259, 1.744, 9.352], [3.94, 8.137, 2.729], [2.098, 6.075, 4.01], [2.79, 10.168, 9.507], [9.406, 6.004, 7.194], [5.105, 8.568, 8.922], [0.462, 5.686, 9.089], [2.405, 7.412, 8.746], [3.099, 4.727, 7.661], [7.088, 10.946, 11.036], [1.706, 8.369, 4.642], [1.2, 1.471, 1.773], [1.851, 10.361, 0.794], [5.634, 6.582, 0.843], [0.687, 8.188, 10.892], [7.747, 3.801, 7.645], [0.848, 6.224, 6.615], [0.776, 3.491, 11.294], [3.351, 1.993, 6.701], [11.187, 1.209, 9.998], [7.218, 5.942, 6.014], [10.69, 5.859, 0.269], [3.804, 3.856, 4.373], [1.372, 7.655, 1.799], [0.569, 10.344, 3.197]], "O": [[1.551, 3.87, 2.635], [11.055, 9.852, 5.724], [6.007, 4.088, 1.97], [10.476, 3.171, 2.246], [4.381, 11.171, 0.178], [6.053, 0.135, 2.202], [6.193, 10.377, 7.058], [8.835, 11.219, 5.225], [10.548, 10.916, 1.383], [10.825, 6.813, 4.394], [4.626, 2.941, 8.95], [0.681, 1.601, 5.901], [8.793, 1.725, 0.297], [7.394, 8.006, 7.868], [4.451, 4.112, 11.272], [2.065, 10.814, 5.704], [3.127, 1.257, 4.374], [8.402, 6.589, 3.229], [5.629, 1.796, 5.047], [6.017, 1.933, 10.947], [2.495, 1.201, 10.75], [8.88, 3.761, 5.235], [5.301, 8.099, 6.129], [11.041, 7.937, 8.387], [10.265, 8.295, 1.379], [1.842, 2.652, 8.867], [5.821, 9.138, 1.089], [3.637, 5.207, 2.039]], "Si": [[2.799, 4.676, 3.339], [9.333, 7.54, 4.063], [0.966, 6.87, 5.024], [8.335, 4.723, 6.412], [4.165, 2.423, 5.123], [1.013, 9.898, 4.774], [5.548, 3.393, 10.31], [2.009, 5.886, 7.926], [5.018, 5.057, 1.139], [0.841, 7.441, 9.453], [3.173, 3.112, 8.042], [8.17, 7.158, 6.675], [2.414, 7.602, 3.177], [10.592, 9.582, 2.351], [11.386, 7.252, 0.798], [11.134, 4.703, 10.545], [9.765, 2.028, 10.265], [2.836, 11.015, 10.984], [4.664, 7.928, 1.176], [0.561, 2.991, 1.617], [5.875, 10.746, 0.807], [2.159, 1.099, 5.715], [8.138, 3.608, 9.223], [1.185, 2.121, 10.287], [10.909, 6.407, 7.688], [3.549, 8.586, 9.548], [0.791, 11.321, 1.771], [7.493, 1.134, 10.781], [9.482, 9.784, 5.141], [5.909, 8.815, 7.436], [1.978, 8.664, 0.541]]}}, "structure_relaxed_by_dft": {"cubic_cell_side_angstrom": 11.382, "positions_angstrom": {"Ba": [[8.451, 4.724, 1.389], [5.533, 5.685, 8.041], [4.928, 10.203, 4.513], [8.594, 1.089, 2.843], [7.454, 8.146, 10.661], [4.049, 2.012, 1.844], [11.272, 3.735, 4.799], [0.422, 10.746, 8.199], [4.956, 0.197, 8.821], [7.564, 1.42, 6.611], [5.731, 6.189, 3.992]], "N": [[9.451, 9.197, 3.516], [8.795, 8.243, 5.592], [6.905, 4.315, 10.149], [3.499, 8.221, 11.271], [9.745, 3.756, 9.964], [8.256, 1.737, 9.349], [3.93, 8.129, 2.712], [2.112, 6.064, 4.011], [2.786, 10.15, 9.486], [9.385, 5.968, 7.176], [5.108, 8.554, 8.914], [0.461, 5.676, 9.062], [2.409, 7.394, 8.728], [3.11, 4.722, 7.629], [7.075, 10.916, 11.005], [1.698, 8.359, 4.628], [1.212, 1.476, 1.749], [1.856, 10.342, 0.796], [5.638, 6.564, 0.835], [0.686, 8.175, 10.866], [7.725, 3.781, 7.637], [0.848, 6.209, 6.594], [0.789, 3.502, 11.275], [3.346, 1.983, 6.682], [11.176, 1.21, 9.999], [7.2, 5.912, 6.003], [10.657, 5.859, 0.258], [3.818, 3.839, 4.361], [1.365, 7.636, 1.793], [0.549, 10.342, 3.191]], "O": [[1.551, 3.862, 2.641], [11.026, 9.833, 5.717], [6.006, 4.058, 1.955], [10.456, 3.176, 2.249], [4.382, 11.141, 0.176], [6.049, 0.146, 2.2], [6.19, 10.359, 7.042], [8.808, 11.202, 5.209], [10.514, 10.911, 1.359], [10.801, 6.789, 4.375], [4.622, 2.937, 8.924], [0.666, 1.585, 5.908], [8.77, 1.723, 0.324], [7.382, 7.985, 7.854], [4.431, 4.103, 11.245], [2.062, 10.788, 5.705], [3.103, 1.248, 4.354], [8.363, 6.571, 3.223], [5.616, 1.744, 5.017], [6.0, 1.924, 10.922], [2.518, 1.213, 10.72], [8.852, 3.706, 5.218], [5.293, 8.078, 6.114], [11.008, 7.927, 8.362], [10.224, 8.291, 1.366], [1.836, 2.649, 8.837], [5.822, 9.114, 1.09], [3.646, 5.195, 2.041]], "Si": [[2.802, 4.664, 3.339], [9.307, 7.523, 4.05], [0.967, 6.858, 5.007], [8.306, 4.686, 6.39], [4.16, 2.401, 5.103], [1.004, 9.885, 4.761], [5.535, 3.385, 10.288], [2.015, 5.879, 7.9], [5.019, 5.041, 1.132], [0.839, 7.428, 9.428], [3.167, 3.109, 8.015], [8.151, 7.129, 6.66], [2.409, 7.589, 3.168], [10.548, 9.582, 2.34], [11.353, 7.252, 0.794], [11.116, 4.7, 10.524], [9.753, 2.023, 10.271], [2.835, 10.999, 10.959], [4.659, 7.906, 1.167], [0.564, 2.993, 1.612], [5.874, 10.722, 0.807], [2.15, 1.093, 5.71], [8.123, 3.592, 9.212], [1.195, 2.127, 10.273], [10.884, 6.39, 7.663], [3.544, 8.57, 9.523], [0.78, 11.307, 1.754], [7.482, 1.128, 10.77], [9.45, 9.759, 5.135], [5.901, 8.798, 7.425], [1.984, 8.644, 0.542]]}}, "run_times": ["melt and quench on the learned potential PET-MAD-S 1.6 (with VASP's single points, to correct its pressure), 6 runs (97 to 100 atoms): 3,806 to 8,016 s each on 4 vCPUs (AMD EPYC, Intel Xeon).", "r²SCAN+rVV10 relaxation in VASP, 6 runs (97 to 100 atoms): 357 to 1,134 s each on 16 vCPUs (AMD EPYC, Intel Xeon).", "r²SCAN response to a field in VASP, 4 runs (97 to 100 atoms): 763 to 1,616 s each on 16 vCPUs (AMD EPYC, Intel Xeon).", "r²SCAN+rVV10 force constants in VASP, 4 runs (97 to 100 atoms): 545 to 637 s each on 16 vCPUs (AMD EPYC, Intel Xeon).", "r²SCAN+rVV10 elastic constants in VASP, 6 runs (97 to 100 atoms): 569 to 1,202 s each on 16 vCPUs (AMD EPYC, Intel Xeon).", "HSE06 levels in VASP, 4 runs (97 to 100 atoms): 194 to 266 s each on 16 vCPUs (AMD EPYC, Intel Xeon).", "r²SCAN optical spectrum in VASP, 4 runs (97 to 100 atoms): 453 to 844 s each on 16 vCPUs (AMD EPYC, Intel Xeon)."]}